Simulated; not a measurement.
{"formula": "AuSn4Sb2", "space_group": "C2/m", "property": "Mössbauer parameters", "of": {"nucleus": "119Sn"}, "method": {"name": "r²SCAN+rVV10", "program": "dft", "known_error": "In our tests its isomer shifts missed 27 measured ones by 0.12 mm/s on average, and its splittings were typically a quarter off, and too large for tin(II)."}, "notes": ["The parameters are for atoms at rest. Velocities are for the γ ray of 23.87 keV. The splitting has the sign of eQVzz, for the excited level's tabulated quadrupole moment Q of −132 mb (Stone, IAEA, INDC(NDS)-0833, 2021). A site's number counts its element's sites in the structure's order.", "The isomer shift is against CaSnO₃ or SnO₂, from the density at the nucleus by a straight line that is fitted to the measured shifts of 27 sites. How well it ranks similar crystals hasn't been tested.", "Spin–orbit coupling is left out, which can move the gradients at and beside Au, Sn and Sb. In our tests it moved some heavy elements' by next to nothing, and Bi's in Bi₂Se₃ by over half."], "values": {"sites": {"Sn1": {"isomer_shift_mm_per_s": 2.3, "quadrupole_splitting_mm_per_s": 0.86, "Vzz_1e21_V_per_m2": -10.3, "asymmetry": 0.1, "Vzz_axis": "towards a neighbouring Au"}, "Sn2": {"isomer_shift_mm_per_s": 2.69, "quadrupole_splitting_mm_per_s": -1.03, "Vzz_1e21_V_per_m2": 12.3, "asymmetry": 0.23, "Vzz_axis": "at 87° to its shortest bond (to Au)"}}, "mean_isomer_shift_mm_per_s": 2.5}, "structure": {"cell": {"a": 12.803, "b": 4.219, "c": 7.89, "beta": 109.79}, "sites": [["Au", "2a", 0, 0, 0], ["Sn", "4i", 0.1255, 0, 0.3468], ["Sn", "4i", 0.3513, 0, 0.0248], ["Sb", "4i", 0.3622, 0, 0.4026]], "relaxed_in": "r²SCAN+rVV10", "starting_structure": "a calculated one from the Alexandria database"}, "ground_state": {"method": "r²SCAN+rVV10", "program": "dft", "energy_above_hull_meV_per_atom": 98, "magnetic_order": "none"}, "notes_on_the_results": {"notes": ["By Löwdin's projections, Sn1's valence shell holds 1.56 s and 2.46 p electrons, of which the p orbital along the axis of Vzz holds 0.92 electrons, and the two across it 0.77 each on average; Sn2's valence shell holds 1.71 s and 2.41 p electrons, of which the p orbital along the axis of Vzz holds 0.68 electrons, and the two across it 0.87 each on average. These counts move charge from anions to cations, so they compare only between sites with like neighbours, and to about 0.03 electron. In our tests an imbalance of under 0.2 electron followed the gradient poorly. In a few test crystals an s electron was worth about +3.6 mm/s of shift, and a p electron −0.4."]}, "run_times": {"this_property": ["r²SCAN+rVV10 single point with electric field gradients, 2 runs (7 atoms): 16 s (972 k-points) and 35 s (2,112 k-points) on 16 vCPUs.", "r²SCAN+rVV10 single point (7 atoms, 525 k-points): 15 s on 16 vCPUs (AMD EPYC).", "Together these used 18 vCPU-minutes."]}}